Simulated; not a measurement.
{"material": "amorphous Pb₁₄Te₈₆ oxide", "family": "optical oxide films and glasses", "design": {"base": "Te", "second": "Pb", "second_percent": 14, "third": null, "third_percent": 0, "fourth": null, "fourth_percent": 0}, "nominal_atomic_percent": {"O": 65.03, "Pb": 4.9, "Te": 30.07}, "method": "One cell of this glass, which learned potentials quenched from the melt and DFT then relaxed. One cell's values scatter about the glass's. Springs kept the hot anions from pairing. So fast a quench leaves more disorder than a real glass has, and the composition may really crystallise or unmix. VASP then calculated the cells in r²SCAN+rVV10 at one k-point, without spin. A cell counts as relaxed if no force is over 0.15 eV/Å. A learned potential proposes how the ions follow a strain or a field, and directions in which it slides are pinned. That can leave one cell's modulus a fifth too high. The moduli are Voigt's averages, an upper bound. Neighbours are counted within 1.32 times the cation's usual distance to its three nearest anions, and their means are over the cations. The mean bond length averages each kind of bond's median. The formation energy is from the elements' crystals and molecules, whose runs had their own cutoff and k-meshes, with no correction. The electrons' responses are plain r²SCAN's. The spectrum is of independent electrons on a finer mesh, with the empty bands raised by HSE06's shift. Tauc's line is fitted where α is 30,000 to 200,000 per cm, and no gap is given where it ends well below the cells' lowest transitions. The index is at 633 nm, from ε∞ in a finite field, with that spectrum's dispersion.", "check_against_measurements": {"summary": "Against measurements on dense films and bulk glasses of oxides and oxynitrides, this method's mean error, and its root-mean-square error in a change, were: density 1% low and 5% (45 cases); Young's modulus 18% low and 21% (29 cases); index 1% high and 3% (34 cases); dielectric constant κ 3% low and 37% (76 cases); Tauc gap 13% low and 23% (31 cases, and 1 with no value). Over amorphous materials of all sorts, they were 1% high and 2% for 50 bond lengths, and 1% high and 13% for 53 coordination numbers. No formation energy or thermal conductivity was compared.", "properties": {"density": {"bar": "met", "least_change_taken_as_resolved": "12%"}, "Young's modulus": {"bar": "missed, with an error in a change of 21% (23% among films), against a bar of 11% and 64% for predicting no change", "least_change_taken_as_resolved": "26%"}, "refractive index": {"bar": "missed, with an error in a change of 4.1% among films, against a bar of 3.5% and 19% for predicting no change", "least_change_taken_as_resolved": "7%"}, "dielectric constant κ": {"bar": "missed, with an error in a change of 37% (45% among films), against a bar of 15% and 90% for predicting no change", "least_change_taken_as_resolved": "57%"}, "Tauc gap": {"bar": "missed, with an error in a change of 23%, against a bar of 9% and 39% for predicting no change", "least_change_taken_as_resolved": "26%"}, "mean bond length": {"bar": "missed, with an error in a change of 2.7% among films, against a bar of 2% and 22% for predicting no change", "least_change_taken_as_resolved": "4%"}, "mean coordination number": {"bar": "missed, with an error in a change of 13% (15% among films), against a bar of 10% and 69% for predicting no change", "least_change_taken_as_resolved": "17%"}}}, "atoms_in_the_cell": {"O": 65, "Pb": 5, "Te": 30}, "density_g_per_cm3": 5.987, "youngs_modulus_gpa": 37.262, "mean_coordination": 4.457, "mean_bond_length_angstrom": 2.115, "formation_energy_ev_per_atom": -1.119, "bulk_modulus_gpa": 27.937, "shear_modulus_gpa": 14.582, "failures": [], "structure_from_the_learned_potential": {"cubic_cell_side_angstrom": 11.654, "positions_angstrom": {"O": [[0.108, 11.008, 10.213], [9.357, 2.23, 2.944], [11.284, 8.375, 3.983], [3.042, 5.557, 7.476], [7.358, 8.752, 1.737], [9.34, 6.602, 3.677], [3.193, 2.097, 10.264], [10.853, 2.433, 6.054], [11.638, 9.6, 7.702], [2.706, 2.183, 7.482], [3.705, 7.52, 10.847], [9.044, 11.355, 2.126], [8.455, 3.674, 10.182], [6.789, 4.088, 6.977], [5.069, 1.336, 8.137], [8.836, 8.788, 5.355], [6.903, 11.556, 9.222], [8.609, 6.116, 6.358], [9.732, 2.325, 0.238], [6.725, 1.114, 2.609], [11.607, 3.447, 1.923], [3.357, 10.205, 11.136], [2.741, 9.461, 2.115], [7.994, 7.804, 10.712], [6.096, 2.393, 10.248], [5.708, 3.262, 3.777], [1.627, 1.18, 5.304], [4.97, 10.288, 7.45], [1.665, 9.863, 5.491], [4.326, 1.111, 1.024], [5.815, 6.642, 0.976], [6.225, 8.293, 6.029], [10.766, 4.598, 4.415], [8.853, 0.642, 6.675], [6.347, 5.788, 4.763], [5.656, 9.305, 10.492], [2.696, 11.246, 8.469], [9.401, 10.286, 9.116], [2.974, 3.648, 3.574], [4.026, 0.952, 3.917], [1.484, 3.946, 8.97], [0.699, 1.715, 11.506], [9.983, 8.39, 1.061], [1.481, 6.884, 9.318], [10.458, 0.069, 4.452], [0.069, 10.237, 2.08], [3.173, 6.828, 1.575], [1.37, 4.299, 5.973], [0.387, 6.105, 2.377], [6.534, 0.045, 0.136], [6.693, 10.212, 4.189], [4.91, 7.362, 8.562], [1.607, 1.195, 2.47], [3.53, 7.978, 6.046], [10.154, 4.725, 8.53], [5.116, 3.983, 1.008], [4.964, 8.056, 3.343], [10.062, 7.555, 8.423], [7.398, 4.756, 2.257], [3.213, 5.003, 10.776], [1.2, 8.508, 11.556], [9.803, 5.923, 10.807], [10.581, 1.983, 9.284], [7.262, 8.964, 8.441], [1.025, 7.28, 6.477]], "Pb": [[7.737, 2.311, 8.31], [2.82, 2.918, 1.024], [7.383, 2.762, 0.743], [5.438, 5.345, 10.731], [1.823, 7.557, 3.649]], "Te": [[1.732, 10.166, 0.637], [10.642, 0.488, 6.311], [8.484, 0.659, 3.64], [10.478, 5.166, 2.583], [1.096, 5.597, 7.724], [4.564, 8.133, 1.427], [8.322, 7.344, 0.883], [5.254, 0.736, 10.147], [5.589, 5.014, 2.586], [0.64, 1.106, 9.71], [3.661, 0.448, 7.156], [10.171, 9.468, 2.743], [10.024, 7.337, 5.36], [2.013, 6.529, 11.217], [6.751, 9.969, 6.865], [7.699, 4.691, 5.45], [4.136, 2.767, 4.691], [1.875, 8.91, 7.041], [8.944, 6.178, 9.104], [3.999, 9.058, 9.632], [10.915, 9.197, 9.404], [6.862, 8.364, 4.026], [2.186, 0.1, 3.851], [10.932, 1.692, 1.557], [0.489, 3.181, 4.787], [4.621, 6.686, 6.841], [10.338, 3.747, 10.337], [7.596, 9.934, 10.13], [3.315, 3.386, 8.894], [5.535, 11.555, 1.758]]}}, "structure_relaxed_by_dft": {"cubic_cell_side_angstrom": 11.787, "positions_angstrom": {"O": [[11.715, 11.216, 10.349], [9.461, 2.234, 2.943], [11.42, 8.47, 3.915], [3.039, 5.659, 7.559], [7.493, 8.805, 1.773], [9.51, 6.633, 3.675], [3.218, 2.148, 10.394], [11.04, 2.49, 6.068], [11.753, 9.733, 7.893], [2.721, 2.213, 7.594], [3.736, 7.582, 10.995], [9.186, 11.502, 2.147], [8.559, 3.704, 10.292], [7.058, 4.075, 7.038], [5.062, 1.322, 8.271], [8.936, 8.83, 5.299], [6.924, 11.638, 9.307], [8.769, 6.19, 6.336], [9.862, 2.46, 0.294], [6.853, 1.089, 2.569], [11.772, 3.445, 2.021], [3.439, 10.271, 11.325], [2.696, 9.559, 2.14], [8.121, 7.895, 10.828], [6.177, 2.378, 10.358], [5.765, 3.258, 3.718], [1.65, 1.196, 5.319], [4.974, 10.412, 7.546], [1.588, 9.998, 5.66], [4.453, 1.131, 1.02], [5.867, 6.737, 1.023], [6.263, 8.477, 6.064], [10.93, 4.642, 4.441], [9.033, 0.751, 6.729], [6.451, 5.738, 4.826], [5.708, 9.355, 10.597], [2.653, 11.392, 8.564], [9.423, 10.352, 9.197], [3.03, 3.671, 3.648], [4.09, 1.0, 3.97], [1.522, 4.009, 9.063], [0.668, 1.764, 11.635], [10.093, 8.377, 1.066], [1.505, 6.907, 9.468], [10.579, 0.129, 4.485], [0.011, 10.329, 1.939], [3.231, 6.923, 1.657], [1.36, 4.4, 6.06], [0.472, 6.121, 2.467], [6.617, 0.016, 0.098], [6.838, 10.317, 4.132], [4.901, 7.44, 8.649], [1.673, 1.081, 2.477], [3.503, 8.106, 6.181], [10.239, 4.812, 8.648], [5.171, 4.052, 1.027], [5.041, 8.141, 3.396], [10.19, 7.655, 8.594], [7.478, 4.792, 2.252], [3.203, 5.074, 10.975], [1.263, 8.631, 11.62], [9.881, 5.968, 10.916], [10.693, 2.065, 9.413], [7.274, 9.078, 8.513], [1.003, 7.392, 6.666]], "Pb": [[7.896, 2.305, 8.406], [2.884, 2.879, 1.046], [7.478, 2.789, 0.72], [5.429, 5.434, 10.903], [1.866, 7.672, 3.676]], "Te": [[1.755, 10.261, 0.645], [10.808, 0.561, 6.325], [8.613, 0.656, 3.642], [10.676, 5.212, 2.617], [1.113, 5.685, 7.84], [4.626, 8.196, 1.509], [8.394, 7.407, 0.875], [5.327, 0.741, 10.251], [5.684, 5.037, 2.617], [0.569, 1.138, 9.86], [3.637, 0.469, 7.286], [10.313, 9.524, 2.685], [10.133, 7.4, 5.345], [2.033, 6.602, 11.342], [6.733, 10.108, 6.983], [7.865, 4.72, 5.48], [4.238, 2.806, 4.716], [1.834, 9.042, 7.189], [9.052, 6.289, 9.22], [4.013, 9.137, 9.827], [10.976, 9.357, 9.562], [6.961, 8.48, 4.098], [2.278, 0.106, 3.919], [11.035, 1.745, 1.576], [0.55, 3.274, 4.847], [4.579, 6.794, 6.938], [10.426, 3.845, 10.438], [7.628, 10.017, 10.209], [3.32, 3.401, 9.007], [5.649, 11.688, 1.729]]}}, "run_times": ["melt and quench on the learned potential PET-MAD-S 1.6 (with VASP's single points, to correct its pressure), 6 runs (100 atoms): 4,079 to 9,696 s each on 4 vCPUs (AMD EPYC, Intel Xeon).", "r²SCAN+rVV10 relaxation in VASP, 6 runs (100 atoms): 768 to 2,795 s each on 16 vCPUs (AMD EPYC).", "r²SCAN response to a field in VASP, 4 runs (100 atoms): 1,181 to 2,513 s each on 16 vCPUs (AMD EPYC, Intel Xeon).", "r²SCAN response to a field in VASP (again, by damped steps, as the Born charges had missed their sum rule), 2 runs (100 atoms): 1,858 to 5,515 s each on 16 vCPUs (AMD EPYC, Intel Xeon).", "r²SCAN+rVV10 force constants in VASP, 4 runs (100 atoms): 563 to 1,063 s each on 16 vCPUs (AMD EPYC).", "r²SCAN+rVV10 elastic constants in VASP, 6 runs (100 atoms): 1,126 to 2,428 s each on 16 vCPUs (AMD EPYC, Intel Xeon).", "HSE06 levels in VASP, 4 runs (100 atoms): 247 to 345 s each on 16 vCPUs (AMD EPYC).", "r²SCAN optical spectrum in VASP, 4 runs (100 atoms): 660 to 896 s each on 16 vCPUs (AMD EPYC)."]}